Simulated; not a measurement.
{"formula": "Sb4O4(SO4)(OH)2", "space_group": "Pca2_1", "property": "doping limits", "method": {"name": "r²SCAN supercells of the charged native defects, at one k-point, corrected for their size, and set against HSE06's band edges", "program": "VASP 6.6.1, with our DFT code for the band edges and the permittivity, and pydefect 0.10.1 for the correction", "known_error": "Where two crystals' limits differed by 0.75 eV or more, the one with the lower value had reached the higher measured carrier density in 26 of 26 p-type pairs, mostly against three oxides, and 36 of 47 n-type ones, and in wide gaps the limits can be too hopeful by 0.7 eV or more."}, "notes": ["A limit is the Fermi level at which the first of these native defects costs nothing, and says nothing of whether a dopant dissolves or is shallow.", "The remaining notes are on the crystal's structure and ground state.", "The gap in r²SCAN is typically 20 to 30% too narrow, by our tests."], "caution": "Some of these results are doubtful; see the notes after them.", "structure": {"cell": {"a": 5.803, "b": 11.308, "c": 15.024}, "sites": [["Sb", "4a", 0.0209, 0.1382, 0], ["Sb", "4a", 0.0529, 0.3586, 0.4839], ["Sb", "4a", 0.1032, 0.4124, 0.1586], ["Sb", "4a", 0.1545, 0.0928, 0.3188], ["O", "4a", 0.0383, 0.2916, 0.7703], ["O", "4a", 0.0717, 0.0104, 0.8844], ["O", "4a", 0.1165, 0.4905, 0.5859], ["O", "4a", 0.1543, 0.8879, 0.2201], ["O", "4a", 0.1477, 0.7515, 0.8176], ["O", "4a", 0.1847, 0.294, 0.0668], ["O", "4a", 0.2044, 0.1922, 0.428], ["O", "4a", 0.2233, 0.0369, 0.0714], ["O", "4a", 0.2193, 0.4475, 0.9134], ["O", "4a", 0.2268, 0.698, 0.6635], ["H", "4a", 0.1382, -0.0154, 0.111], ["H", "4a", 0.1408, 0.3976, 0.8702], ["S", "4a", 0.1818, 0.7623, 0.244]], "relaxed_in": "r²SCAN", "starting_structure": "a measured one from the Crystallography Open Database"}, "values": {"host_band_gap_eV": 4.65, "p_type_limit_above_valence_band_eV": 1.39, "n_type_limit_below_conduction_band_eV": 2.24, "growth_for_these_limits": "the one that needs the least gas"}, "ground_state": {"method": "r²SCAN", "program": "our DFT code", "energy_above_hull_meV_per_atom": 0, "magnetic_order": "none"}, "notes_on_the_results": {"notes": ["The limits are from vacancies of Sb, O, H and S; the vacancies of whole SO₄ and OH groups; interstitial Sb, O, H and S; the antisites Sb on O, Sb on H, Sb on S, O on Sb, O on H, O on S, H on Sb, H on O, H on S, S on Sb, S on O and S on H. Of the sites of Sb and O, only three each were calculated. Net charges are in brackets, with any spin. The elements' usual charges are no guide here, so each is taken with its electrons paired at growing charges of both signs, up to one that is too great for it, and beyond 4 only as far as its ions' full charges lead. Unpaired electrons are tried where one of those states has a level for them. A listed state needn't be the defect's stable one anywhere in the gap, and at a high charge may include carriers that the host traps beside it. A defect that rebuilds its bonds in a way that wasn't calculated may cost less, which would make a limit too hopeful. No group was calculated as an interstitial. The supercell has 136 atoms, and its images lie 11.6 Å apart. There, at one mean-value k-point, away from Γ, VASP relaxed 478 defect structures with PBEsol, and then, with r²SCAN, each defect's best at each charge that it held. A relaxation stops, often at its first step in the second functional, once it is predicted to gain under 4 meV more in the first or 8 meV in the second, and that gain is counted. One that runs out of steps may have up to 50 meV left. The size correction (after Kumagai and Oba) uses a static permittivity of 13 to 26 by axis.", "Aligned by the mean electrostatic potential, HSE06's valence-band top lies 0.46 eV below r²SCAN's, and its conduction-band bottom 0.30 eV above r²SCAN's, whose gap is 3.89 eV with the supercell's settings. These values leave out spin–orbit coupling, which narrows the ground state's gap by 0.04 eV. The chemical potentials are bounded by the crystal's competing phases, calculated in our DFT code with r²SCAN at 0 K, and by H₂ and O₂ at 1000 K and 1 bar, with free energies from CODATA and the NIST-JANAF tables. Any lower form of its own formula is ignored.", "p-type limit: 1.39 eV, counted from the valence-band top into the gap. With the Fermi level there, interstitial H (+) costs nothing. This is with chemical potentials, counted from the elements at 0 K, of −0.95 eV for Sb, −1.77 eV for O, −0.70 eV for H and −0.36 eV for S, in equilibrium with solid SbO₂ from the Materials Project, solid Sb₂O₂(SO₄) (structure by analogy) and solid Sb(SO₄)(OH)·H₂O from the Materials Project. By these energies the crystal can't form from H₂ and O₂ at 1000 K and 1 bar (−0.71 eV for H and −1.10 eV for O), so the growth that needs the least of those gases is taken, whether or not it is the best. For p-type doping it is usually the worst. The limit depends on how stable solid Sb₂O₂(SO₄) really is, for which only a predicted structure was used.", "In that growth, with the Fermi level at the valence-band top, the formation energies, in the order in which the donors would pin it, are −1.39 eV for interstitial H (+), −2.35 eV for Sb on H (2+), −2.20 eV for the SO₄ vacancy (2+), −2.08 eV for the O vacancy (2+), −2.98 eV for interstitial Sb (3+), −0.90 eV for the OH vacancy (+), −1.20 eV for S on H (2+, spin 1/2), −0.57 eV for S on Sb (+), −1.52 eV for Sb on O (3+), −2.02 eV for Sb on O (4+, spin 1/2), −0.95 eV for S on O (2+), −1.78 eV for interstitial S (4+), −2.21 eV for Sb on O (5+), −1.28 eV for interstitial S (3+, spin 1/2), −0.71 eV for interstitial Sb (2+, spin 1/2), −0.73 eV for S on H (3+), −0.20 eV for H on O (+), −0.32 eV for interstitial S (2+), −0.03 eV for Sb on H (+, spin 1/2), −0.03 eV for interstitial O (2+), 0.12 eV for the H vacancy (+), 0.25 eV for the O vacancy (+, spin 1/2), 1.50 eV for H on S (4+, spin 1/2), 0.38 eV for S on O (+, spin 1/2), 0.43 eV for S on H (+), 1.25 eV for Sb on O (2+, spin 1/2), 2.11 eV for H on S (3+), 0.78 eV for the SO₄ vacancy (+, spin 1/2), 1.17 eV for interstitial O (+, spin 1/2), 4.78 eV for O on S (4+, spin 1), 1.34 eV for Sb on S (+), 2.92 eV for H on S (2+, spin 1/2), 1.51 eV for interstitial Sb (+), 1.52 eV for interstitial S (+, spin 1/2), 3.43 eV for O on H (2+, spin 1/2), 2.24 eV for H on Sb (+, spin 1/2), 2.80 eV for Sb on O (+), 3.02 eV for the Sb vacancy (+), 3.28 eV for O on H (+), 6.82 eV for O on S (2+, spin 1), 4.17 eV for H on S (+) and 6.46 eV for O on Sb (+). Where a defect costs more at a greater charge, by these energies it never takes that charge with the Fermi level in the gap. For a lower form of the Sb vacancy (+), the S vacancy (2+), the S vacancy (4+), interstitial Sb (5+), a lower form of interstitial S (2+), a lower form of interstitial S (4+), interstitial S (6+), a lower form of Sb on O (+), a lower form of Sb on O (3+), a lower form of Sb on O (5+), Sb on O (7+), Sb on S (3+), a lower form of O on H (+), O on H (3+), a lower form of H on S (3+), a lower form of S on O (2+), S on O (4+), S on O (6+), S on O (8+) and a lower form of S on H (3+) there is only a rough estimate from PBEsol, by which each would pin the Fermi level later. Interstitial H (+) has 1 O at 1.01 Å, and 2 O atoms have moved 0.6 to 0.8 Å towards it.", "n-type limit: 2.24 eV, counted from the conduction-band bottom into the gap. With the Fermi level there, H on Sb (2−) costs nothing. This is with chemical potentials, counted from the elements at 0 K, of −0.94 eV for Sb, −1.78 eV for O, −0.70 eV for H and −0.34 eV for S, in equilibrium with solid SbO₂ from the Materials Project, solid Sb₆O₇(SO₄)₂ from the Materials Project and solid Sb₂O₂(SO₄) (structure by analogy). By these energies the crystal can't form from H₂ and O₂ at 1000 K and 1 bar (−0.71 eV for H and −1.10 eV for O), so the growth that needs the least of those gases is taken, whether or not it is the best. For p-type doping it is usually the worst. The limit depends on how stable solid Sb₂O₂(SO₄) really is, for which only a predicted structure was used.", "In that growth, with the Fermi level at the conduction-band bottom, the formation energies, in the order in which the acceptors would pin it, are −4.48 eV for H on Sb (2−), −6.09 eV for the Sb vacancy (3−), −2.03 eV for the H vacancy (−), −3.64 eV for interstitial O (2−), −8.18 eV for H on S (5−), −9.80 eV for the S vacancy (6−), −4.83 eV for Sb on S (3−), −8.86 eV for H on S (6−, spin 1/2), −5.90 eV for interstitial O (4−), −5.67 eV for Sb on S (4−, spin 1/2), −4.19 eV for the H vacancy (3−), −5.56 eV for S on Sb (4−, spin 1/2), −6.94 eV for the S vacancy (5−, spin 1/2), −5.44 eV for H on S (4−, spin 1/2), −2.70 eV for the H vacancy (2−, spin 1/2), −2.62 eV for the Sb vacancy (2−, spin 1/2), −2.44 eV for O on H (2−, spin 1/2), −3.59 eV for S on Sb (3−), −2.20 eV for Sb on S (2−, spin 1/2), −4.35 eV for interstitial S (4−), −3.19 eV for interstitial S (3−, spin 1/2), −2.00 eV for interstitial S (2−), −4.85 eV for O on Sb (5−), −4.83 eV for S on O (5−, spin 1/2), −2.74 eV for O on Sb (3−), −3.64 eV for S on O (4−), −3.59 eV for the O vacancy (4−), −4.26 eV for the SO₄ vacancy (5−, spin 1/2), −3.39 eV for the SO₄ vacancy (4−), −1.68 eV for S on O (2−), −2.43 eV for S on O (3−, spin 1/2), −2.42 eV for interstitial H (3−), −2.40 eV for the OH vacancy (3−), −3.19 eV for the OH vacancy (4−, spin 1/2), −3.88 eV for the O vacancy (5−, spin 1/2), −1.53 eV for the O vacancy (2−), −2.26 eV for the O vacancy (3−, spin 1/2), −2.68 eV for Sb on H (4−), −0.66 eV for H on Sb (−, spin 1/2), −0.63 eV for interstitial O (−, spin 1/2), −1.26 eV for S on Sb (2−, spin 1/2), −1.84 eV for H on O (3−), −2.42 eV for H on O (4−, spin 1/2), −1.62 eV for the SO₄ vacancy (3−, spin 1/2), −1.06 eV for the OH vacancy (2−, spin 1/2), −1.59 eV for the S vacancy (3−, spin 1/2), −1.02 eV for interstitial H (2−, spin 1/2), −0.47 eV for O on H (−), −2.15 eV for O on S (5−, spin 1/2), −1.28 eV for Sb on H (3−, spin 1/2), −0.34 eV for the OH vacancy (−), −0.33 eV for interstitial H (−), −0.30 eV for Sb on S (−), −1.19 eV for O on S (4−), −0.74 eV for O on H (3−), −0.20 eV for S on Sb (−), −0.55 eV for interstitial Sb (3−), −0.35 eV for H on O (2−, spin 1/2), −0.35 eV for Sb on H (2−), −0.17 eV for S on H (−), −0.28 eV for O on Sb (2−, spin 1/2), −0.02 eV for the O vacancy (−, spin 1/2), 0.07 eV for the Sb vacancy (−), 0.20 eV for the SO₄ vacancy (2−), 0.39 eV for Sb on O (3−), 0.33 eV for the S vacancy (2−), 0.22 eV for interstitial S (−, spin 1/2), 0.66 eV for interstitial Sb (2−, spin 1/2), 1.07 eV for O on S (3−, spin 1/2), 0.47 eV for H on O (−), 0.61 eV for S on O (−, spin 1/2), 1.80 eV for Sb on O (2−, spin 1/2), 1.31 eV for Sb on H (−, spin 1/2), 4.16 eV for O on S (2−, spin 1), 2.17 eV for interstitial Sb (−), 2.18 eV for Sb on O (−), 2.45 eV for the SO₄ vacancy (−, spin 1/2), 3.41 eV for O on Sb (−) and 6.71 eV for O on S (−, spin 1/2). Where a defect costs more at a greater charge, by these energies it never takes that charge with the Fermi level in the gap. For the S vacancy (4−), the S vacancy (−), interstitial Sb (4−), a lower form of Sb on O (3−), Sb on O (4−), Sb on H (5−), a lower form of O on Sb (5−), O on Sb (7−), a lower form of O on H (3−), a lower form of O on S (2−, spin 1), a lower form of O on S (4−), O on S (6−), O on S (8−), H on Sb (4−), H on S (−), H on S (3−), H on S (2−), a lower form of S on O (4−) and S on H (3−) there is only a rough estimate from PBEsol, by which each would pin the Fermi level later. H on Sb (2−) has 2 O at 1.01 to 1.72 Å, where Sb had 4 O at 1.98 to 2.29 Å (of which 2 O are now 2.55 Å away), and lies 1.3 Å off the site.", "HSE06 often falls short in a gap this wide. DD-RSH-CAM, a hybrid whose exact exchange follows the crystal's screening in r²SCAN, puts the band edges 5.9 eV apart, by our DFT code and without spin–orbit coupling. In oxides that is often 0.5 eV or more too wide. With its edges in place of HSE06's, the same defects would give a p-type limit of 2.15 eV and an n-type limit of 2.70 eV. In our tests on four oxides and nitrides, published n-type limits lay within about 0.2 eV of DD-RSH-CAM's, and three p-type ones between the two hybrids'.", "The Sb vacancy (3+), the Sb vacancy (2+), the O vacancy (4+), the O vacancy (3+), the H vacancy (3+), the H vacancy (2+), the SO₄ vacancy (4+), the SO₄ vacancy (3+), the OH vacancy (3+), the OH vacancy (2+), interstitial O (4+), interstitial O (3+), interstitial H (3+), interstitial H (2+), Sb on H (4+), Sb on H (3+), O on Sb (3+), O on Sb (2+), H on Sb (2+), H on O (3+), H on O (2+), S on Sb (3+), S on Sb (2+), S on H (5+) and S on H (4+) are left out, since each doesn't hold that charge here, and takes electrons from the valence band or from distant atoms. The Sb vacancy (5−), the Sb vacancy (4−), interstitial O (3−), interstitial S (5−) and O on Sb (4−) are left out, since each doesn't hold that charge here, and gives electrons to the conduction band or to distant atoms. Whether a defect holds a charge was tested only in PBEsol or r²SCAN, so a state that is left out might be held with the Fermi level between r²SCAN's band edge and HSE06's. One of the runs for each of O on S (2+, spin 1), O on S (4+, spin 1) and O on Sb (5−) gave no usable energy, so a cheaper form may have been missed. A hole or an electron in a wide orbital that is made of a band's own states is taken to move with that band's edge from r²SCAN to HSE06. The formation energies above include that change, which is 0.46 eV for O on H (2+, spin 1/2)."]}, "run_times": {"this_property": ["Our DFT code, HSE06 single point (68 atoms, 6 k-points): 3.9 min on 32 vCPUs (AMD EPYC).", "Our DFT code, r²SCAN single point with band energies (68 atoms, 30 k-points, bands at 4 k-points): 46 s on 16 vCPUs (AMD EPYC).", "Our DFT code, r²SCAN DFPT Γ-point phonons, permittivity and Born charges with their ground state (68 atoms, 8 k-points, further k-points of its own for the field's response): 6.5 min on 16 vCPUs (AMD EPYC).", "pydefect, finite-size charge corrections, 603 runs: 2 to 8 s each on 4 vCPUs, summing to 30 min.", "Our DFT code, r²SCAN DFPT permittivity and Born charges with their ground state (68 atoms, 8 k-points, further k-points of its own for the field's response): 3.0 min on 16 vCPUs (Intel Xeon).", "Our DFT code, RPA@r²SCAN dielectric matrix at one q-point with its ground state (68 atoms, 2 k-points, 4,112 empty bands, 100 eV screening cutoff): 21 min on 16 vCPUs (Intel Xeon).", "Our DFT code, DD-RSH-CAM single point (68 atoms, 6 k-points): 4.5 min on 32 vCPUs (AMD EPYC).", "Its runs, timed or not, include those on the perfect crystal, and any on an element, but not those behind its hull of competing phases."]}}